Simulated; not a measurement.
{"formula": "Cr4AsP3", "space_group": "Pmm2", "property": "electric field gradients and quadrupole couplings", "method": {"name": "r²SCAN", "program": "dft", "known_error": "In our tests on 74 crystals, none a known magnet or with a U, 83 quadrupole couplings lay typically 10% from the measured ones, but small ones can be far off, and in four salts with nearly degenerate d orbitals Fe's Mössbauer splittings were mostly 1.6 to 3 times too large."}, "notes": ["The gradients are for atoms at rest. Vzz is the tensor's principal value of largest size. A coupling is the size of eQVzz/h, for the isotope's tabulated quadrupole moment Q (Stone, IAEA, INDC(NDS)-0833, 2021). A site's number counts its element's sites in the structure's order.", "The gradients are those of the magnetic state, whose order, uneven filling of the orbitals or slight distortion can give a site a gradient or an asymmetry that the structure's symmetry forbids. Where it makes a site's atoms differ, the largest is given. An NQR line leaves out the hyperfine field of that order, which would split it.", "The remaining notes are on the crystal's structure and ground state.", "r²SCAN puts the magnetic metals Cr, Fe and Co too low in energy beside many of their compounds, so one that has been made can seem unstable, most of all where that element is among its competing phases.", "r²SCAN can give a metal moments that are too large, or that the real one lacks, and can choose the wrong order.", "r²SCAN's large moments on Cr made several metals' volumes over 5% too large in our tests."], "caution": "Some of these results are doubtful; see the notes after them.", "structure": {"cell": {"a": 3.556, "b": 5.769, "c": 5.86}, "sites": [["Cr", "2g", 0, 0.2592, 0], ["Cr", "2h", 0.5, 0.2614, 0.4813], ["As", "1a", 0, 0, 0.6534], ["P", "1b", 0, 0.5, 0.3388], ["P", "1c", 0.5, 0, 0.1552], ["P", "1d", 0.5, 0.5, 0.8357]], "relaxed_in": "r²SCAN", "starting_structure": "a calculated one from the Open Quantum Materials Database"}, "values": {"sites": {"Cr1": {"Vzz_1e21_V_per_m2": -3.45, "asymmetry": 0.61, "isotope": "53Cr", "quadrupole_coupling_size_MHz": 12.5, "highest_NQR_line_MHz": 6.64}, "Cr2": {"Vzz_1e21_V_per_m2": -3.55, "asymmetry": 0.74, "isotope": "53Cr", "quadrupole_coupling_size_MHz": 12.9, "highest_NQR_line_MHz": 7.01}, "As": {"Vzz_1e21_V_per_m2": 2.62, "asymmetry": 0.14, "Vzz_axis": "along c", "isotope": "75As", "quadrupole_coupling_size_MHz": 19.7, "highest_NQR_line_MHz": 9.87}, "P1": {"Vzz_1e21_V_per_m2": 0.43, "asymmetry": 0.7}, "P2": {"Vzz_1e21_V_per_m2": 1.05, "asymmetry": 0.32}, "P3": {"Vzz_1e21_V_per_m2": -0.12, "asymmetry": 0.71}}}, "ground_state": {"method": "r²SCAN", "program": "dft", "energy_above_hull_meV_per_atom": 17, "magnetic_order": "antiferromagnetic"}, "notes_on_the_results": {"notes": ["At As, a coarser mesh of k-points changes the gradient by 5%.", "By Löwdin's projections, As's p orbital along the axis of Vzz holds 1.24 electrons, and the two across it 1.30 each on average. These counts move charge from anions to cations, so they compare only between sites with like neighbours, and to about 0.03 electron. In our tests an imbalance of under 0.2 electron followed the gradient poorly.", "At Cr1, Cr2, P1, P2 and P3, a coarser mesh of k-points may change the gradient by up to a quarter, or by 0.04 × 10²¹ V/m² where it is small."]}, "run_times": {"this_property": ["r²SCAN single point with electric field gradients, 2 runs (16 atoms, spin-polarised): 36 s (360 k-points) and 41 s (768 k-points) on 16 vCPUs (AMD EPYC).", "r²SCAN single point (16 atoms, 360 k-points, spin-polarised): 64 s on 16 vCPUs (Intel Xeon).", "Together these used 38 vCPU-minutes."]}}